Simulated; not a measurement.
{"formula": "BaVF6", "space_group": "P-1", "property": "electronic permittivity and Born charges", "method": {"name": "HSE06 perturbation theory, with the ions held, on the structure from r²SCAN+U (U = 1 eV on V), in its magnetic order", "program": "dft", "known_error": "In our tests of HSE06 on 15 magnetic insulators, beside four in which it gave no value or didn't finish, the electronic permittivity was typically 6% from the measured one, and no crystal's mean error was much over 10%, except in two compounds of Eu, whose values were 20 and 51% too high."}, "notes": ["The indices and the reflectance, at normal incidence, hold well below the gap and above the vibrations, and the polarisability is by Clausius and Mossotti's relation. A single permittivity is a mean over directions, and the single index and the reflectance follow from the mean electronic permittivity. The principal indices are listed lowest first, and the birefringence is their spread.", "Tensors have x along a and y in the plane of a and b, and a Born tensor is that of the atom at its site's listed position, with a row for each direction of the field. An element's sites are numbered in the structure's order.", "The structure's stability wasn't tested in HSE06.", "The remaining notes are on the crystal's structure and ground state.", "In our tests on five chlorides and bromides, the gap in r²SCAN with a U was up to 1.5 eV too narrow. We have tested no fluoride, whose gap may be several eV too narrow.", "r²SCAN+U can choose the wrong magnetic order, or give one to a crystal that really has none.", "A U can give moments to a compound with one d electron that really has none, as it does the metal SrVO₃, and VO₂, whose ions really pair.", "With a U, an order of the d orbitals can distort a crystal far more than it really does."], "caution": "Some of these results are doubtful; see the notes after them.", "values": {"electronic_permittivity": 2.51, "refractive_index": 1.58, "principal_refractive_indices": [1.566, 1.573, 1.61], "birefringence": 0.044, "reflectance_below_the_gap": 0.051, "electronic_polarisability_Å3_per_formula_unit": 8.87, "electronic_permittivity_tensor": [[2.51, 0.05, 0.03], [0.05, 2.5, 0.04], [0.03, 0.04, 2.51]], "born_charges_e": [{"site": "Ba", "mean": 2.83, "tensor": [[2.86, 0.05, -0.01], [-0.04, 2.86, 0.07], [0.08, 0, 2.78]]}, {"site": "V", "mean": 4.37, "tensor": [[4.42, 0.3, 0.15], [0.45, 4.36, 0.11], [0.04, 0.2, 4.35]]}, {"site": "F1", "mean": -1.2, "tensor": [[-1.41, -0.74, 0.21], [-0.74, -1.3, 0.21], [0.22, 0.19, -0.89]]}, {"site": "F2", "mean": -1.2, "tensor": [[-1.1, 0.25, -0.61], [0.22, -1.04, 0.32], [-0.63, 0.32, -1.46]]}, {"site": "F3", "mean": -1.2, "tensor": [[-1.12, 0.32, 0.33], [0.32, -1.27, -0.62], [0.35, -0.61, -1.21]]}]}, "structure": {"cell": {"a": 4.8, "b": 4.819, "c": 4.965, "alpha": 97.98, "beta": 98.12, "gamma": 98.08}, "sites": [["Ba", "1a", 0, 0, 0], ["V", "1h", 0.5, 0.5, 0.5], ["F", "2i", 0.1991, 0.2696, 0.5763], ["F", "2i", 0.2604, 0.5737, 0.1971], ["F", "2i", 0.4234, 0.8065, 0.7354]], "relaxed_in": "r²SCAN+U (U = 1 eV on V)", "starting_structure": "a calculated one, made by putting other elements into a structure from the Materials Project or the Crystallography Open Database and relaxing it with the learned potential PET-OMat"}, "ground_state": {"method": "r²SCAN+U", "program": "dft", "energy_above_hull_meV_per_atom": 0, "magnetic_order": "ferromagnetic", "kind_of_order_is_decided_in_this_method": false}, "notes_on_the_results": {"notes": ["Where the gap without exact exchange is narrow or closed, as it is here, HSE06's electronic permittivity can be far off.", "The remaining notes are on the crystal's structure and ground state.", "The crystal's relaxation began in space group R-3 with 8 atoms in the primitive cell, and didn't keep that symmetry.", "The magnetic order is undecided, since the lowest states are too close to rank with confidence.", "The gap depends on the order: in r²SCAN+U and on the same k-points, another state, with opposed spins and no net moment, has a gap that is 0.11 eV wider."]}, "run_times": {"this_property": ["HSE06 single point (8 atoms, 75 k-points, spin-polarised): 3.1 min on 16 vCPUs (AMD EPYC).", "HSE06 DFPT permittivity and Born charges with their ground state (8 atoms, 75 k-points, further k-points of its own for the field's response, spin-polarised): 5.3 min on 16 vCPUs (AMD EPYC).", "Together these used 2.2 vCPU-hours."]}}